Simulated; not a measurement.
{"formula": "LaY2Co", "space_group": "Cmcm", "property": "altermagnetism and spin splitting", "method": {"name": "r²SCAN", "program": "dft", "known_error": "Its classing of a given order agreed with a second analysis for all 137 antiferromagnets in our tests, so it is as sure as the calculated order and structure."}, "notes": ["The remaining notes are on the crystal's structure and ground state.", "r²SCAN puts the magnetic metals Cr, Fe and Co too low in energy beside many of their compounds, so one that has been made can seem unstable, most of all where that element is among its competing phases."], "caution": "The crystal's structure or ground state is in some doubt; see the notes after the results.", "structure": {"cell": {"a": 3.656, "b": 12.396, "c": 9.805}, "sites": [["La", "4c", 0, 0.0934, 0.25], ["Y", "8f", 0, 0.3558, 0.078], ["Co", "4c", 0, 0.7446, 0.25]], "relaxed_in": "r²SCAN", "starting_structure": "a calculated one from the Alexandria database"}, "values": {"is_altermagnet": false, "largest_spin_moment_within_a_sphere_μB": 0.24}, "ground_state": {"method": "r²SCAN", "program": "dft", "energy_above_hull_meV_per_atom": 61, "magnetic_order": "antiferromagnetic", "kind_of_order_is_decided_in_this_method": false}, "notes_on_the_results": {"notes": ["In the calculated order, spins are parallel out to 5.23 Å, and opposed in all of the Co–Co pairs at 6.46 Å and in none at 7.31 Å. The real crystal's pattern can be another.", "It isn't an altermagnet, since a translation takes one spin's atoms to the other's, which makes the two spins' bands the same at every k-point. None of the orders that were searched is one.", "The remaining notes are on the crystal's structure and ground state.", "Another structure of this formula, one from Alexandria in space group Pnma, lies 49 meV per atom below the crystal.", "The magnetic order is undecided, since the lowest states are too close to rank with confidence. DFT often gives a metal weak moments that the real one lacks, so this one's may not be real."]}}